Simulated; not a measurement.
{"formula": "Ag2CdSnTe2Se2", "space_group": "Fmm2", "property": "electronic permittivity and Born charges", "method": {"name": "HSE06 perturbation theory, with the ions held, on the structure from r²SCAN+rVV10", "program": "dft", "known_error": "In our tests of HSE06 on 19 crystals without moments, the electronic permittivity was typically 2% from the measured one, and at worst 35% too low."}, "notes": ["HSE06, or a U, can also open a gap in a crystal that is really a metal, and an insulator's response then doesn't apply to it.", "The structure's stability wasn't tested in HSE06.", "The remaining notes are on the crystal's structure and ground state.", "The ground state's two gaps alone don't show whether spin–orbit coupling has inverted the bands.", "r²SCAN+rVV10 puts Cu's and Ag's filled d levels too high, so such a compound's gap is typically 0.6 to 1.1 eV too narrow, and can close."], "caution": "Some of these results are doubtful; see the notes after them.", "structure": {"cell": {"a": 8.651, "b": 8.917, "c": 12.577}, "sites": [["Ag", "8b", 0.25, 0.25, 0], ["Cd", "4a", 0, 0, 0.227], ["Sn", "4a", 0, 0, 0.733], ["Te", "8c", 0, 0.2483, 0.8635], ["Se", "8d", 0.2396, 0, 0.6099]], "relaxed_in": "r²SCAN+rVV10", "starting_structure": "a calculated one from the Open Quantum Materials Database"}, "values": {"electronic_permittivity": null, "refractive_index": null, "principal_refractive_indices": null, "birefringence": null, "reflectance_below_the_gap": null, "electronic_polarisability_Å3_per_formula_unit": null, "electronic_permittivity_tensor": null, "born_charges_e": null}, "ground_state": {"method": "r²SCAN+rVV10", "program": "dft", "energy_above_hull_meV_per_atom": 49, "magnetic_order": "none"}, "notes_on_the_results": {"notes": ["The numbers that follow are only as calculated, and are too unsure to count as results. The response to a field didn't converge with the k-points of our usual mesh, and no finer one was run.", "Electronic permittivity ε∞, with the ions held: 7.49 along a, 7.85 along b and 7.81 along c, with a mean of 7.72. Well below the gap and above the vibrations, the mean gives a refractive index of 2.778, and the birefringence is 0.065.", "Born charges in e, as means over directions: Ag +1.25, Cd +2.39 (principal values +1.77, +2.63 and +2.78), Sn +2.78, Te −1.65 (principal values −2.35, −1.62 and −0.98), Se −2.19 (principal values −3.04, −1.87 and −1.66).", "The crystal has no gap in r²SCAN+rVV10, and a separate run found one of 0.41 eV in HSE06. Band gap in HSE06, with spin–orbit coupling: 0.32 eV, against 0.41 eV without it.", "Where the gap without exact exchange is narrow or closed, as it is here, HSE06's electronic permittivity can be far off."]}, "run_times": {"this_property": ["HSE06 single point (8 atoms, 32 k-points): 23 s on 16 vCPUs (AMD EPYC).", "HSE06 DFPT permittivity and Born charges with their ground state (8 atoms, 32 k-points): 17 min on 16 vCPUs (AMD EPYC).", "Together these used 4.5 vCPU-hours."]}}